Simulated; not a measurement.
{"series": "Co(tmeda)Cl2* + SiH3* → Co(tmeda)Cl* + SiH3Cl* (tmeda is tetramethylethylenediamine, C6H16N2), on the clean faces of conductors", "what_changes": "the face", "about": "These values are gathered from the members' own records, and the series may have further members that aren't given here. A pair of members is compared in the methods that have both. The methods disagree on it if two put it in opposite orders, each by more than any stated margin, and it's otherwise too close to tell if one is within that margin. Signs are counted likewise. A percentage is null where the mean size is within the margin. Agreement between methods doesn't show that they're right.", "quantities": [{"quantity": "the reaction's energy, in eV", "methods_and_checks": ["Plane-wave PAW DFT. rev-vdW-DF2 made the structures and vibrations, from starts that learned potentials proposed, and r²SCAN+rVV10, optB88-vdW and RPBE are single points on those structures. optB88-vdW is close kin to rev-vdW-DF2, so their agreement shows little, and RPBE has no dispersion, so it binds large fragments too weakly. A star marks what is adsorbed. Each fragment is alone in its cell on a clean face, where a film that grows is crowded and rough. Energies are electronic, with no zero-point energy unless they say so. Against 9 binding energies of H, O and small molecules on Ru, Rh and Ir, derived from measurements, the mean absolute error was 0.33 eV (29% of the mean size) in rev-vdW-DF2, 0.49 (43%) in r²SCAN+rVV10, 0.33 (29%) in optB88-vdW and 0.29 (25%) in RPBE. In rev-vdW-DF2, all of them were too strong. RPBE's error is mostly that of NH₃ and two alkanes, which it binds too weakly or not at all. In rev-vdW-DF2, 7 differences between them of over 0.2 eV (0.61 on average) were 25% off, and 100% had the right sign. So rev-vdW-DF2 missed our pass mark (0.2 eV and 25%, with differences under 50% off and 85% right in sign). Trends between faces are barely tested. No measured case had a halogen, a precursor or a large ligand, or was on Mo or a compound. In all 26 whole reactions that were checked against tabulated enthalpies (of metal halides, carbonyls and RuO₄), all four methods put the way from the gaseous precursor to the film too far uphill, by a mean 1.6 to 1.9 eV a molecule (47% to 57% of the mean size). Their spread doesn't show this error, and how it's shared among the steps is unknown."], "members": [{"member": "CoSi(100)", "note": "Co(tmeda)Cl2* has a moment, but r²SCAN+rVV10 would make the whole slab a magnet. So that method ran without spin, and its energy includes rev-vdW-DF2's change with spin, of -0.00 eV.", "rev-vdW-DF2": 0.28, "r²SCAN+rVV10": 0.4, "optB88-vdW": 0.21, "RPBE": 0.11}, {"member": "CoSi₂(110)", "note": "SiH3Cl* is taken as it lands from the gas, with no full bond from its Si to the slab. A form with one may be much lower, and may be the one in which it lands on another face.", "rev-vdW-DF2": 0.29, "r²SCAN+rVV10": 0.47, "optB88-vdW": 0.21, "RPBE": -0.09}, {"member": "CoSi₂(111)", "note": "SiH3Cl* is taken as it lands from the gas, with no full bond from its Si to the slab. A form with one may be much lower, and may be the one in which it lands on another face.", "rev-vdW-DF2": 0.2, "r²SCAN+rVV10": 0.92, "optB88-vdW": 0.23, "RPBE": 0.05}], "agreement": {"margin": 0.05, "all methods but RPBE": {"on_each_member's_sign": {"agree": 3, "disagree": 0}, "on_each_pair's_order": {"agree": 0, "disagree": 2, "too_close_to_tell": 1}}, "all methods": {"on_each_member's_sign": {"agree": 1, "disagree": 1, "too_close_to_tell": 1}, "on_each_pair's_order": {"agree": 0, "disagree": 3}}, "r²SCAN+rVV10 against rev-vdW-DF2": {"on_each_member's_sign": {"agree": 3, "disagree": 0}, "on_each_pair's_order": {"agree": 0, "disagree": 2, "too_close_to_tell": 1}, "mean_difference": 0.34, "mean_absolute_difference_as_percent_of_the_mean_size": 132.5, "mean_absolute_difference_in_changes_between_members_as_percent_of_their_mean_size": 666.7}, "optB88-vdW against rev-vdW-DF2": {"on_each_member's_sign": {"agree": 3, "disagree": 0}, "on_each_pair's_order": {"agree": 0, "disagree": 0, "too_close_to_tell": 3}, "mean_difference": -0.04, "mean_absolute_difference_as_percent_of_the_mean_size": 23.4, "mean_absolute_difference_in_changes_between_members_as_percent_of_their_mean_size": 122.2}, "RPBE against rev-vdW-DF2": {"on_each_member's_sign": {"agree": 1, "disagree": 1, "too_close_to_tell": 1}, "on_each_pair's_order": {"agree": 1, "disagree": 1, "too_close_to_tell": 1}, "mean_difference": -0.233, "mean_absolute_difference_as_percent_of_the_mean_size": 90.9, "mean_absolute_difference_in_changes_between_members_as_percent_of_their_mean_size": 255.6}}}, {"quantity": "the barrier, as the rise from the reactants to the highest of them, the top and the products, in eV", "methods_and_checks": ["Plane-wave PAW DFT. rev-vdW-DF2 made the structures and vibrations, from starts that learned potentials proposed, and r²SCAN+rVV10, optB88-vdW and RPBE are single points on those structures. optB88-vdW is close kin to rev-vdW-DF2, so their agreement shows little, and RPBE has no dispersion, so it binds large fragments too weakly. A star marks what is adsorbed. Each fragment is alone in its cell on a clean face, where a film that grows is crowded and rough. Energies are electronic, with no zero-point energy unless they say so. Against 15 barriers of small molecules on Ru, Rh, Ir and NiAl, derived from measurements (three are those of functionals that match molecular beams, one of them RPBE), the mean absolute error was 0.41 eV (46% of the mean size) in rev-vdW-DF2, 0.50 (55%) in r²SCAN+rVV10, 0.35 (39%) in optB88-vdW and 0.16 (18%) in RPBE. On average rev-vdW-DF2 put the 7 from the gas 0.56 eV (77%) too low, the 5 splittings on the surface 0.29 eV (31%) too low and the 3 recombinations 0.28 eV (22%) too high. In rev-vdW-DF2, 29 differences between them of over 0.2 eV (0.87 on average) were 58% off, and 86% had the right sign. So rev-vdW-DF2 missed our pass mark (0.2 eV and 25%, with differences under 50% off and 85% right in sign). RPBE met it. Trends between faces are barely tested. No measured case had a halogen, a precursor or a large ligand, or was on Mo or a silicide. In all 26 whole reactions that were checked against tabulated enthalpies (of metal halides, carbonyls and RuO₄), all four methods put the way from the gaseous precursor to the film too far uphill, by a mean 1.6 to 1.9 eV a molecule (47% to 57% of the mean size). Their spread doesn't show this error, and how it's shared among the steps is unknown."], "members": [{"member": "CoSi(100)", "note": "Co(tmeda)Cl2* has a moment, but r²SCAN+rVV10 would make the whole slab a magnet. So that method ran without spin, and its energy includes rev-vdW-DF2's change with spin, of -0.00 eV. The top has a moment, but r²SCAN+rVV10 would make the whole slab a magnet. So that method ran without spin, and its energy includes rev-vdW-DF2's change with spin, of -0.04 eV. ", "rev-vdW-DF2": 0.64, "r²SCAN+rVV10": 0.84, "optB88-vdW": 0.52, "RPBE": 0.58}, {"member": "CoSi₂(110)", "note": "On the lowest proposed path DFT couldn't converge this step's saddle, so the barrier is only an estimate, which may be too high or too low. Further bonds part past its top. SiH3Cl* is taken as it lands from the gas, with no full bond from its Si to the slab. A form with one may be much lower, and may be the one in which it lands on another face.", "rev-vdW-DF2": 0.68, "r²SCAN+rVV10": 0.47, "optB88-vdW": 0.63, "RPBE": 0.44}, {"member": "CoSi₂(111)", "note": "On the lowest proposed path DFT couldn't converge this step's saddle, so the barrier is only an estimate, which may be too high or too low. SiH3Cl* is taken as it lands from the gas, with no full bond from its Si to the slab. A form with one may be much lower, and may be the one in which it lands on another face.", "rev-vdW-DF2": 0.38, "r²SCAN+rVV10": 0.92, "optB88-vdW": 0.38, "RPBE": 0.45}], "agreement": {"margin": 0.05, "all methods but RPBE": {"on_each_member's_sign": {"agree": 3, "disagree": 0}, "on_each_pair's_order": {"agree": 0, "disagree": 3}}, "all methods": {"on_each_member's_sign": {"agree": 3, "disagree": 0}, "on_each_pair's_order": {"agree": 0, "disagree": 3}}, "r²SCAN+rVV10 against rev-vdW-DF2": {"on_each_member's_sign": {"agree": 3, "disagree": 0}, "on_each_pair's_order": {"agree": 0, "disagree": 2, "too_close_to_tell": 1}, "mean_difference": 0.177, "mean_absolute_difference_as_percent_of_the_mean_size": 55.9, "mean_absolute_difference_in_changes_between_members_as_percent_of_their_mean_size": 250.0}, "optB88-vdW against rev-vdW-DF2": {"on_each_member's_sign": {"agree": 3, "disagree": 0}, "on_each_pair's_order": {"agree": 2, "disagree": 0, "too_close_to_tell": 1}, "mean_difference": -0.0567, "mean_absolute_difference_as_percent_of_the_mean_size": 10.0, "mean_absolute_difference_in_changes_between_members_as_percent_of_their_mean_size": 40.0}, "RPBE against rev-vdW-DF2": {"on_each_member's_sign": {"agree": 3, "disagree": 0}, "on_each_pair's_order": {"agree": 1, "disagree": 0, "too_close_to_tell": 2}, "mean_difference": -0.0767, "mean_absolute_difference_as_percent_of_the_mean_size": 21.8, "mean_absolute_difference_in_changes_between_members_as_percent_of_their_mean_size": 103.3}}}]}